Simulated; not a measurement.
{"formula": "Sc2Zr2O7", "space_group": "C2/m", "property": "large polarons", "method": {"name": "r²SCAN, by Fröhlich's model and Feynman's solution of it, from the band masses, the Born charges and the vibrations at Γ", "program": "dft", "known_error": "In our tests on six simple semiconductors and halides, the electrons' coupling lay within 20% of the value that follows from measurements in five (listed by Devreese, arXiv:cond-mat/0004497) and was half of it in CuCl (whose measured phonon we took from memory), and holes, edges of d or f bands and compounds of Pb, Bi or Po weren't tested."}, "notes": ["Masses are in electron masses, at the polar phonons' energy from each band edge, and α is the Fröhlich coupling. The model leaves out short-range forces, which can trap a carrier whatever its α.", "Here k is in the reciprocal vectors of the cell that is given.", "The remaining notes are on the crystal's structure and ground state.", "The gap in r²SCAN is typically 20 to 30% too narrow, by our tests."], "values": {"electron_frohlich_coupling": 3.79, "electron_polaron_binding_meV": 203, "electron_polaron_mass_m_e": 2.3, "hole_frohlich_coupling": null, "hole_polaron_binding_meV": null, "hole_polaron_mass_m_e": null, "mean_longitudinal_polar_phonon_meV": 51}, "structure": {"cell": {"a": 6.707, "b": 8.922, "c": 5.479, "beta": 100.57}, "sites": [["Sc", "4g", 0, 0.3113, 0], ["Zr", "4i", 0.2578, 0, 0.3969], ["O", "2c", 0, 0, 0.5], ["O", "4i", 0.4442, 0, 0.7438], ["O", "8j", 0.2284, 0.1846, 0.1953]], "relaxed_in": "r²SCAN", "starting_structure": "a calculated one from the Alexandria database"}, "ground_state": {"method": "r²SCAN", "program": "dft", "energy_above_hull_meV_per_atom": 178, "magnetic_order": "none"}, "notes_on_the_results": {"notes": ["ε∞ is 3.86 and ε₀ is too large to be sure of, and 1/ε∞ − 1/ε₀, as a mean over directions, is 0.215. The longitudinal polar modes that screen most lie between 9 and 116 meV. One mean stands for them only roughly.", "Electrons, at Γ: the conductivity mass is 0.97, and α uses ⟨√m⟩² = 0.91. Summed over the polar modes, α is 3.79, and with a mean phonon of 51 meV the length √(ħ/2mω) is 9.1 Å. The polaron is bound by 203 meV, and its mass is 2.3. Another valley at a point near k = (0.23, 0, −0.36), 0.09 eV further from the gap, is left out.", "Holes, at the zone-boundary point k = (0, 1, 0.5): the conductivity mass is 4.9, and α uses ⟨√m⟩² = 4.2. Summed over the polar modes, α is 8.29, and with a mean phonon of 50 meV the length √(ħ/2mω) is 4.3 Å. The polaron is bound by 506 meV, and its mass is 240. With the band's anisotropy, the coupling adds to the polaron's mass, to first order, as α = 9.73 would in a round band. By direction and band, the masses run from about 1.6 to 8.7 or more, so one mass stands for them only roughly. The polaron's binding and mass are unsure, since so strongly coupled a carrier may well trap itself and hop, which a large polaron's model doesn't describe. Many carriers would lie further from the edge than the band was followed, so the conductivity mass and the polaron's mass are rough. None of these numbers for the holes counts as a value, since in r²SCAN another valley at a point near k = (0.34, 0, −0.06), or a flat stretch of the band, lies within 0.05 eV of their edge, and the model leaves that out.", "Each band within 0.12 eV of an edge is calculated out to 0.4 Å⁻¹ from it, and interpolated smoothly between the calculated directions. The conductivity mass is from the carriers' mean squared speed in those bands, by Boltzmann's weights. Their kT is set to two fifths of the phonons' energy, so that a parabolic band's current would be carried at that energy.", "For the coupling and the range of masses, a band is taken as a parabola in each direction, which understates α and the polaron's mass where it flattens further out. Where it doesn't reach the phonons' energy, the parabola is fitted where it comes nearest to that, and is rough. In the coupling, a split-off band counts by its Boltzmann factor at 300 K, or is left out if it's over 0.04 eV away and flat in some direction. A polaron's mass is the conductivity mass times the factor that Feynman's whole solution gives for the ellipsoid that best fits its band."]}, "run_times": {"this_property": ["r²SCAN DFPT Γ-point phonons, permittivity and Born charges with their ground state (11 atoms, 64 k-points, further k-points of its own for the field's response): 18 s on 16 vCPUs (AMD EPYC).", "r²SCAN single point with band energies, 7 runs (11 atoms, 64 k-points): from 6 s (bands at 16 k-points) to 17 s (bands at 105 k-points) on 4 vCPUs (AMD EPYC), summing to 67 s.", "Together these used 9.3 vCPU-minutes."]}}